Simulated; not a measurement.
{"formula": "In2CrTe4", "space_group": "P-3m1", "property": "band gap", "method": {"name": "HSE06, without phonons or spin–orbit coupling", "program": "dft", "known_error": "In our tests HSE06 left no gap in two magnets that are measured to have one of about 1 eV or more."}, "notes": ["The calculation keeps the crystal's symmetry, so it could miss a gap that needs orbitals or charges to order, or atoms to pair.", "The remaining notes are on the crystal's structure and ground state.", "r²SCAN+rVV10 can give a metal moments that are too large, or that the real one lacks, and can choose the wrong order."], "caution": "The crystal's structure or ground state is in some doubt; see the notes after the results.", "values": {"band_gap_eV": 0.0}, "structure": {"cell": {"a": 4.301, "c": 14.388}, "sites": [["In", "2d", "1/3", "2/3", 0.2885], ["Cr", "1a", 0, 0, 0], ["Te", "2d", "1/3", "2/3", 0.096], ["Te", "2d", "1/3", "2/3", 0.6159]], "relaxed_in": "r²SCAN+rVV10", "starting_structure": "a calculated one, made by putting other elements into a structure from the Materials Project or the Crystallography Open Database and relaxing it with the learned potential PET-OMat"}, "ground_state": {"method": "r²SCAN+rVV10", "program": "dft", "energy_above_hull_meV_per_atom": 38, "band_gap_eV": 0.0, "band_gap_with_spin_orbit_eV": 0.0, "magnetic_order": "ferromagnetic", "kind_of_order_is_decided_in_this_method": false}, "notes_on_the_results": {"notes": ["It isn't counted as a half-metal in HSE06: the minority spin has a gap of 1.29 eV, but the Fermi level lies at or beyond its upper edge.", "The remaining notes are on the crystal's structure and ground state.", "The magnetic order is undecided, since the lowest states are too close to rank with confidence."]}, "run_times": {"this_property": ["HSE06 single point with band energies (7 atoms, 98 k-points, bands at 9 k-points, spin-polarised): 2.8 min on 16 vCPUs (AMD EPYC).", "HSE06 single point with band energies (7 atoms, 98 k-points, bands at 9 k-points, spin-polarised): 2.2 min on 32 vCPUs (AMD EPYC).", "PBEsol+U single point, 6 runs (7 atoms, 16 k-points, spin-polarised): 4 to 8 s each on 4 vCPUs, summing to 33 s.", "PBEsol+U search for the lowest filling of the orbitals (7 atoms, 16 k-points, spin-polarised, light settings): 21 s on 4 vCPUs (Intel Xeon 6975P-C).", "Together these used 1.9 vCPU-hours."]}}